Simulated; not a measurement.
{"material": "amorphous Si₅₈P₂₄Al₁₈ oxide", "family": "silicate glasses and oxynitrides", "design": {"base": "Si", "second": "Al", "second_percent": 18, "third": "P", "third_percent": 24, "fourth": null, "fourth_percent": 0, "nitrogen": 0}, "nominal_atomic_percent": {"Al": 5.94, "O": 67.0, "P": 7.92, "Si": 19.14}, "method": "One cell of this glass, which learned potentials quenched from the melt and DFT then relaxed. One cell's values scatter about the glass's. Springs kept the hot anions from pairing. So fast a quench leaves more disorder than a real glass has, and the composition may really crystallise or unmix. VASP then calculated the cells in r²SCAN+rVV10 at one k-point, without spin. A cell counts as relaxed if no force is over 0.15 eV/Å. A learned potential proposes how the ions follow a strain or a field, and directions in which it slides are pinned. That can leave one cell's modulus a fifth too high. The moduli are Voigt's averages, an upper bound. Neighbours are counted within 1.32 times the cation's usual distance to its three nearest anions, and their means are over the cations. The mean bond length averages each kind of bond's median. The formation energy is from the elements' crystals and molecules, whose runs had their own cutoff and k-meshes, with no correction. The electrons' responses are plain r²SCAN's. The spectrum is of independent electrons on a finer mesh, with the empty bands raised by HSE06's shift. Tauc's line is fitted where α is 30,000 to 200,000 per cm, and no gap is given where it ends well below the cells' lowest transitions. The index is at 633 nm, from ε∞ in a finite field, with that spectrum's dispersion.", "check_against_measurements": {"summary": "Against measurements on dense films and bulk glasses of oxides and oxynitrides, this method's mean error, and its root-mean-square error in a change, were: density 1% low and 5% (45 cases); Young's modulus 18% low and 21% (29 cases); index 1% high and 3% (34 cases); dielectric constant κ 3% low and 37% (76 cases); Tauc gap 13% low and 23% (31 cases, and 1 with no value). Over amorphous materials of all sorts, they were 1% high and 2% for 50 bond lengths, and 1% high and 13% for 53 coordination numbers. No formation energy or thermal conductivity was compared.", "properties": {"density": {"bar": "met", "least_change_taken_as_resolved": "12%"}, "Young's modulus": {"bar": "missed, with an error in a change of 21% (23% among films), against a bar of 11% and 64% for predicting no change", "least_change_taken_as_resolved": "26%"}, "refractive index": {"bar": "missed, with an error in a change of 4.1% among films, against a bar of 3.5% and 19% for predicting no change", "least_change_taken_as_resolved": "7%"}, "dielectric constant κ": {"bar": "missed, with an error in a change of 37% (45% among films), against a bar of 15% and 90% for predicting no change", "least_change_taken_as_resolved": "45%"}, "Tauc gap": {"bar": "missed, with an error in a change of 23%, against a bar of 9% and 39% for predicting no change", "least_change_taken_as_resolved": "26%"}, "mean bond length": {"bar": "missed, with an error in a change of 2.7% among films, against a bar of 2% and 22% for predicting no change", "least_change_taken_as_resolved": "4%"}, "mean coordination number": {"bar": "missed, with an error in a change of 13% (15% among films), against a bar of 10% and 69% for predicting no change", "least_change_taken_as_resolved": "17%"}}}, "atoms_in_the_cell": {"Al": 6, "O": 67, "P": 8, "Si": 19}, "density_g_per_cm3": 2.328, "youngs_modulus_gpa": 62.234, "mean_coordination": 3.97, "mean_bond_length_angstrom": 1.614, "formation_energy_ev_per_atom": -2.838, "bulk_modulus_gpa": 37.487, "shear_modulus_gpa": 25.437, "failures": [], "structure_from_the_learned_potential": {"cubic_cell_side_angstrom": 11.271, "positions_angstrom": {"Al": [[9.947, 8.207, 10.635], [0.924, 1.263, 9.924], [1.091, 11.013, 5.893], [3.468, 4.663, 10.621], [4.551, 5.144, 4.114], [8.426, 5.985, 5.542]], "O": [[4.532, 10.536, 9.264], [0.557, 1.364, 6.106], [5.634, 4.143, 8.063], [10.02, 8.425, 3.399], [0.485, 4.531, 4.128], [7.718, 9.426, 3.386], [8.825, 0.898, 6.498], [4.79, 1.936, 1.998], [5.145, 0.664, 5.991], [3.426, 9.773, 0.188], [0.966, 10.34, 4.253], [0.447, 1.797, 0.237], [0.568, 9.915, 7.247], [1.026, 4.083, 6.586], [5.546, 9.762, 1.82], [2.546, 8.516, 5.032], [3.088, 9.453, 2.673], [0.05, 11.039, 9.445], [8.283, 2.969, 5.195], [7.284, 0.269, 9.786], [4.997, 6.326, 7.217], [8.867, 10.204, 7.978], [8.855, 9.541, 10.559], [2.855, 11.247, 6.056], [10.17, 2.967, 7.219], [8.931, 2.057, 10.51], [3.626, 1.261, 4.077], [9.957, 5.345, 5.936], [9.398, 10.024, 5.445], [8.987, 6.754, 10.519], [6.62, 0.473, 3.202], [7.764, 2.887, 7.853], [3.291, 5.53, 9.192], [3.755, 3.713, 3.439], [4.724, 5.028, 0.403], [8.311, 7.699, 5.36], [6.795, 6.556, 0.444], [0.868, 6.604, 5.62], [9.62, 3.616, 2.981], [11.084, 8.547, 9.294], [2.66, 7.256, 7.288], [3.422, 2.521, 6.315], [10.56, 6.174, 2.482], [4.451, 7.894, 9.158], [0.572, 4.082, 1.587], [5.43, 5.867, 2.81], [1.058, 7.961, 2.862], [7.432, 5.036, 9.73], [4.397, 7.547, 1.135], [3.369, 6.079, 4.901], [2.557, 0.705, 10.232], [7.01, 1.259, 0.775], [2.309, 2.118, 2.145], [4.946, 9.338, 7.01], [6.747, 9.146, 8.963], [7.315, 5.542, 6.858], [5.352, 9.79, 4.435], [7.047, 3.025, 2.869], [5.478, 4.523, 5.519], [1.019, 2.324, 8.585], [2.409, 3.501, 11.151], [6.462, 2.587, 10.064], [7.121, 10.386, 6.235], [7.887, 5.281, 4.055], [10.702, 8.164, 0.983], [8.522, 4.719, 0.742], [2.073, 9.568, 9.227]], "P": [[5.859, 5.114, 6.851], [8.572, 10.698, 6.56], [7.563, 1.579, 10.618], [3.598, 2.322, 2.927], [7.997, 5.716, 11.083], [0.586, 9.777, 8.777], [3.678, 1.216, 5.735], [10.901, 7.662, 2.392]], "Si": [[8.807, 8.825, 4.398], [6.418, 1.725, 2.215], [8.778, 2.55, 6.656], [5.365, 6.225, 1.257], [6.945, 3.699, 8.962], [7.958, 10.103, 9.411], [3.13, 10.536, 10.082], [5.512, 10.346, 5.922], [6.303, 10.158, 3.17], [1.9, 9.16, 3.719], [0.495, 2.626, 7.122], [4.094, 9.093, 1.46], [8.206, 3.76, 3.754], [2.409, 7.054, 5.697], [1.384, 2.858, 0.918], [0.233, 5.118, 5.631], [10.907, 4.552, 2.782], [5.179, 9.222, 8.618], [3.781, 6.716, 8.273]]}}, "structure_relaxed_by_dft": {"cubic_cell_side_angstrom": 11.286, "positions_angstrom": {"Al": [[9.949, 8.216, 10.654], [0.935, 1.271, 9.944], [1.102, 11.018, 5.911], [3.493, 4.64, 10.612], [4.557, 5.145, 4.121], [8.441, 5.997, 5.548]], "O": [[4.532, 10.547, 9.271], [0.589, 1.364, 6.122], [5.652, 4.145, 8.058], [10.027, 8.426, 3.404], [0.497, 4.52, 4.142], [7.732, 9.447, 3.396], [8.819, 0.897, 6.51], [4.788, 1.947, 2.013], [5.15, 0.664, 5.987], [3.436, 9.764, 0.179], [0.967, 10.354, 4.27], [0.454, 1.8, 0.243], [0.57, 9.93, 7.265], [1.032, 4.094, 6.606], [5.554, 9.756, 1.819], [2.552, 8.528, 5.032], [3.091, 9.474, 2.671], [0.062, 11.068, 9.45], [8.295, 2.971, 5.194], [7.294, 0.271, 9.801], [5.015, 6.327, 7.228], [8.872, 10.226, 7.988], [8.859, 9.554, 10.577], [2.864, 11.261, 6.066], [10.196, 2.95, 7.211], [8.928, 2.066, 10.521], [3.619, 1.266, 4.088], [9.973, 5.352, 5.927], [9.401, 10.036, 5.464], [8.973, 6.772, 10.535], [6.615, 0.47, 3.192], [7.793, 2.915, 7.854], [3.313, 5.523, 9.196], [3.762, 3.711, 3.461], [4.734, 5.028, 0.381], [8.324, 7.71, 5.369], [6.788, 6.567, 0.439], [0.877, 6.609, 5.616], [9.631, 3.641, 2.986], [11.091, 8.58, 9.322], [2.674, 7.261, 7.289], [3.438, 2.516, 6.331], [10.598, 6.186, 2.51], [4.461, 7.898, 9.162], [0.581, 4.09, 1.598], [5.435, 5.846, 2.805], [1.054, 7.989, 2.858], [7.422, 5.045, 9.754], [4.387, 7.539, 1.15], [3.38, 6.091, 4.903], [2.559, 0.7, 10.255], [6.998, 1.281, 0.763], [2.311, 2.135, 2.165], [4.942, 9.353, 7.014], [6.752, 9.167, 8.962], [7.323, 5.548, 6.854], [5.363, 9.796, 4.438], [7.057, 3.024, 2.873], [5.477, 4.53, 5.528], [1.024, 2.335, 8.608], [2.428, 3.507, 11.186], [6.47, 2.582, 10.054], [7.124, 10.409, 6.253], [7.883, 5.291, 4.07], [10.701, 8.153, 0.988], [8.513, 4.744, 0.75], [2.069, 9.584, 9.238]], "P": [[5.872, 5.119, 6.854], [8.572, 10.716, 6.571], [7.564, 1.584, 10.625], [3.602, 2.328, 2.945], [7.991, 5.733, 11.099], [0.585, 9.798, 8.794], [3.684, 1.215, 5.744], [10.914, 7.673, 2.401]], "Si": [[8.82, 8.838, 4.407], [6.421, 1.73, 2.213], [8.795, 2.55, 6.654], [5.364, 6.223, 1.255], [6.962, 3.706, 8.966], [7.965, 10.117, 9.423], [3.135, 10.543, 10.096], [5.518, 10.356, 5.925], [6.31, 10.167, 3.168], [1.904, 9.181, 3.719], [0.512, 2.629, 7.136], [4.098, 9.094, 1.461], [8.212, 3.772, 3.755], [2.418, 7.067, 5.696], [1.388, 2.865, 0.928], [0.24, 5.121, 5.64], [10.93, 4.56, 2.795], [5.18, 9.233, 8.622], [3.794, 6.718, 8.277]]}}, "run_times": ["melt and quench on the learned potential PET-MAD-S 1.6 (with VASP's single points, to correct its pressure), 5 runs (100 atoms): 3,708 to 9,952 s each on 4 vCPUs (AMD EPYC, Intel Xeon).", "r²SCAN+rVV10 relaxation in VASP, 6 runs (100 to 103 atoms): 297 to 708 s each on 16 vCPUs (AMD EPYC, Intel Xeon).", "r²SCAN response to a field in VASP, 3 runs (100 to 103 atoms): 1,245 to 1,354 s each on 16 vCPUs (AMD EPYC).", "r²SCAN response to a field in VASP (again, by damped steps, as the Born charges had missed their sum rule) (100 atoms): 2,671 s on 16 vCPUs (AMD EPYC).", "r²SCAN+rVV10 force constants in VASP, 3 runs (100 to 103 atoms): 683 to 1,455 s each on 16 vCPUs (AMD EPYC).", "r²SCAN+rVV10 elastic constants in VASP, 5 runs (100 to 103 atoms): 443 to 1,211 s each on 16 vCPUs (AMD EPYC, Intel Xeon).", "HSE06 levels in VASP, 3 runs (100 to 103 atoms): 135 to 174 s each on 16 vCPUs (AMD EPYC, Intel Xeon).", "r²SCAN optical spectrum in VASP, 3 runs (100 to 103 atoms): 689 to 853 s each on 16 vCPUs (AMD EPYC).", "melt and quench on the learned potential PET-MAD-S 1.6 (103 atoms): 7,393 s on 4 vCPUs (AMD EPYC)."]}